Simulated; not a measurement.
{"formula": "Sc2TaPd9", "space_group": "P4/mmm", "property": "orbital make-up of the electronic states", "method": {"name": "r²SCAN, with Löwdin's projections of the states", "program": "our DFT code", "known_error": "In our tests on 61 crystals, our DFT code and VASP agreed within 0.05 eV on a centre and 1 point on a share nine times in ten, but another choice of orbitals often changes a share by 10 to 60% of itself, and typically moves a centre by 0.1 eV, or by 0.3 for an early metal's d and 0.7 for a metal's p."}, "notes": ["Our DFT code projects the states on free atoms' orbitals, made orthogonal by Löwdin's method, and our own script averages over energy, so counts and shares are approximate.", "A shell's centre is the mean energy of the middle 80% of its filled states, over all its element's atoms, and its marks are the means around their 10% and 90% points. Its count includes its share of the bonds, so a formally empty shell has one too.", "Energies are from the Fermi level, and states are counted down to −12 eV, or −17 for Sc 3d and Ta 5d. A shell may have gaps between its marks, so its centre is a mean and needn't be a level. Weight in a distant band can pull a mark far out, and the centre too.", "Densities of states are of both spins, and are converged to about 5%, except beside narrow peaks and in dips. Those at the Fermi level are averaged over about 0.1 eV, so beside a steep edge they take in its tail.", "The d shell of Sc is wide enough to take in part of the neighbours' states, so its weight in the filled states and at the Fermi level can be too high.", "These states are calculated without spin–orbit coupling, which would split Ta 5d."], "caution": "Some of these results are doubtful; see the notes after them.", "values": {"filled_shells": {"Sc 3d": {"electrons_per_atom": 1.7, "centre_eV": -2.66, "lower_mark_eV": -4.7, "upper_mark_eV": -0.5}, "Ta 5d": {"electrons_per_atom": 3.6, "centre_eV": -3.53, "lower_mark_eV": -5.6, "upper_mark_eV": -0.7}, "Pd 4d": {"electrons_per_atom": 9.3, "centre_eV": -3.12, "lower_mark_eV": -5.0, "upper_mark_eV": -1.2}}, "states_at_the_fermi_level_per_eV_per_atom": 0.15, "mean_states_per_eV_per_atom_in_ranges_from_the_fermi_level": {"−1.5 to 0 eV": 0.8, "−0.3 to 0 eV": 0.28, "0 to 0.3 eV": 0.11, "0 to 1.5 eV": 0.42}, "shares_at_the_fermi_level_percent": {"Pd 4d": 24, "Sc 3d": 17, "Ta 5d": 16, "the rest": 42}, "states_at_the_fermi_level_per_eV_per_atom_of_its_element": {"Sc 3d": 0.15, "Ta 5d": 0.29, "Pd 4d": 0.049}}, "structure": {"cell": {"a": 3.953, "c": 11.902}, "sites": [["Sc", "2g", 0, 0, 0.3377], ["Ta", "1a", 0, 0, 0], ["Pd", "1c", 0.5, 0.5, 0], ["Pd", "2e", 0, 0.5, 0.5], ["Pd", "2h", 0.5, 0.5, 0.3296], ["Pd", "4i", 0, 0.5, 0.1595]], "relaxed_in": "r²SCAN", "starting_structure": "a calculated one from the Alexandria database"}, "ground_state": {"method": "r²SCAN", "program": "our DFT code", "energy_above_hull_meV_per_atom": 0, "magnetic_order": "none"}, "notes_on_the_results": {"notes": ["Within 1.5 eV of the Fermi level the density of states, per eV and atom and averaged over about 0.1 eV, is highest (1.29) at the upper end of that range. Within 1.5 eV of the Fermi level it is lowest (0.066) at +0.50 eV.", "The rest of the states lies in shells that aren't named, such as most elements' outer s, or in no orbital, as between the atoms. At the Fermi level it is so large that the named shells are a poor description. Most metals' empty p shells aren't projected on, so their neighbours' counts and shares take in part of that weight."]}, "run_times": {"this_property": ["Our DFT code, r²SCAN single point with density of states (12 atoms, 243 k-points, 1,734-point k-mesh for the density of states): 16 s on 16 vCPUs (AMD EPYC)."]}}